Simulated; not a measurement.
{"formula": "Mn4CuZnN2", "space_group": "Amm2", "property": "relaxed structure and formation energy", "method": {"name": "r²SCAN", "program": "dft", "known_error": "On magnetic metals in our tests, it missed measured formation enthalpies by 0.08 eV per atom and volumes by 2% on average. Its competing phases and elements may have used any of our builds. Put on one zero, their energies agreed within 0.13 meV per atom in nine of ten, but about one magnetic run in fifty ended in another state."}, "notes": ["A learned potential took the relaxation's first steps, and DFT finished it. No distortion of lower symmetry was looked for, except any that an order of spins or orbitals brings, so the crystal may be unstable against one.", "The hull is built from a list of measured and predicted phases of these elements, in the same method. Most of those were relaxed by a learned potential and then loosely by DFT, which in a few left the potential's cell as it was.", "In our tests the cohesive energies of 22 transition metals missed by 0.4 eV per atom on average, and a compound carries its elements' errors in proportion.", "The states at the Fermi level are averaged over about 0.1 eV.", "A label such as Mn1 counts that element's sites, in the structure's order.", "Our list of phases has no other structure of this formula, so none was compared.", "r²SCAN can give a metal moments that are too large, or that the real one lacks, and can choose the wrong order.", "r²SCAN's large moments on Mn made several metals' volumes over 5% too large in our tests."], "structure": {"cell": {"a": 13.018, "b": 2.958, "c": 4.808}, "sites": [["Mn", "4c", 0.1577, 0, 0], ["Mn", "4c", 0.336, 0, 0.3287], ["Cu", "2a", 0, 0, 0.3413], ["Zn", "2b", 0.5, 0, 0.9829], ["N", "4c", 0.2477, 0, 0.6617]], "relaxed_in": "r²SCAN", "before_relaxation": {"source": "a calculated one from the Open Quantum Materials Database", "space_group": "P-6m2", "cell": {"a": 2.799, "c": 12.712}, "sites": [["Mn", "2g", 0, 0, 0.3347], ["Mn", "2h", "1/3", "2/3", 0.1619], ["Cu", "1a", 0, 0, 0], ["Zn", "1d", "1/3", "2/3", 0.5], ["N", "2i", "2/3", "1/3", 0.2497]]}}, "values": {"formation_energy_eV_per_atom": -0.341, "energy_above_hull_meV_per_atom": 71, "cohesive_energy_eV_per_atom": 3.82, "band_gap_eV": 0.0, "states_at_fermi_level_per_eV_per_atom": 0.27, "unenhanced_sommerfeld_coefficient_mJ_per_K2_per_mol_of_atoms": 0.64, "density_g_per_cm3": 6.76, "volume_Å3_per_atom": 11.57, "magnetic_order": "antiferromagnetic", "kind_of_order_is_decided_in_this_method": true, "net_moment_μB_per_formula_unit": 0.0, "dimensions_of_bonding": 3, "is_polar": true, "nearest_neighbours_Å": {"Mn–N": 1.97, "Mn–Cu": 2.63, "Mn–Zn": 2.7}, "neighbours": {"Mn1": "3 N (1 at 2.00 and 2 at 2.04 Å), 3 Cu (1 at 2.63 and 2 at 2.64 Å) and 9 Mn at 2.81 to 2.96 Å", "Mn2": "3 N (1 at 1.97 and 2 at 2.04 Å), 3 Zn (2 at 2.70 and 1 at 2.71 Å) and 9 Mn at 2.81 to 2.96 Å", "Cu": "6 Mn (2 at 2.63 and 4 at 2.64 Å) and 6 Cu (4 at 2.82 and 2 at 2.96 Å) [anticuboctahedron]", "Zn": "6 Mn (4 at 2.70 and 2 at 2.71 Å) and 6 Zn (4 at 2.82 and 2 at 2.96 Å) [anticuboctahedron]", "N": "6 Mn (1 at 1.97, 1 at 2.00 and 4 at 2.04 Å) [NMn₆ octahedron, angles 87 to 93°]"}, "lowest_mixture_of_other_formulas": [{"formula": "Mn3N2", "space_group": "I4/mmm", "share_of_atoms": 0.597, "formation_energy_eV_per_atom": -0.585, "structure_is_from": "the Materials Project"}, {"formula": "Cu5Zn8", "space_group": "I-43m", "share_of_atoms": 0.185, "formation_energy_eV_per_atom": -0.126, "structure_is_from": "the Materials Project"}, {"formula": "Mn2Cu", "space_group": "I4/mmm", "share_of_atoms": 0.162, "formation_energy_eV_per_atom": -0.118, "structure_is_from": "our own calculations"}, {"formula": "Mn3ZnN", "space_group": "Pm-3m", "share_of_atoms": 0.057, "formation_energy_eV_per_atom": -0.362, "structure_is_from": "the Materials Project"}], "energy_above_that_mixture_meV_per_atom": 71}, "notes_on_the_results": {"notes": ["The crystal's relaxation began in space group P-6m2 with 8 atoms in the primitive cell, and didn't keep that symmetry.", "Through its 3 N, each Mn shares edges with 3 Mn, and corners with 9 Mn (Mn–N–Mn 88 to 180°). That count leaves out Cu and Zn.", "The formation energy is relative to antiferromagnetic δ-Mn (lower in r²SCAN than its usual form), fcc Cu, hcp Zn and N₂ molecules.", "Its electrons could fill whole bands, but these overlap the next by at least 1.30 eV."]}, "run_times": {"relaxation_and_ground_state": ["The learned potential PET-OMat, first guess at the structure, which DFT may not use (8 atoms): 7 s on 4 vCPUs (Intel Xeon).", "r²SCAN single point, 27 runs (spin-polarised): from 9 s (8 atoms, 432 k-points, light settings) to 68 s (8 atoms, 1,296 k-points) on 4 vCPUs, summing to 14 min.", "r²SCAN single point, 21 runs (16 atoms, spin-polarised): from 16 s (294 k-points, light settings) to 70 s (468 k-points) on 16 vCPUs, summing to 9.8 min.", "r²SCAN relaxation, 13 runs (spin-polarised): from 14 s (8 atoms, 507 k-points, 7 steps) to 72 s (16 atoms, 480 k-points, 5 steps) on 16 vCPUs, summing to 7.6 min.", "r²SCAN single point with band energies (16 atoms, 468 k-points, bands at 237 k-points, spin-polarised): 2.3 min on 16 vCPUs (Intel Xeon).", "Together these used 6.2 vCPU-hours."]}}